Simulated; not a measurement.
{"fragment": "Mo(NH)(OH)Cl", "formula": "MoH2NOCl", "face": "β-Mo₂N(001)", "about": "Part of a network of reactions for the thermal atomic layer deposition of Mo2N on itself. The slab was cut from the crystal at rev-vdW-DF2's lattice (a = 4.244, c = 7.987 Å), and is 10.3 Å thick, with its lowest 67% of atoms held and Mo and N outermost. In rev-vdW-DF2 it had the lowest surface energy of 12 endings with the film's own formula, of 8 low-index faces that aren't polar, each in its smallest cell. In rev-vdW-DF2's tests of this slab with Cl, CO and an adatom, a finer k-mesh than the energies' moved an energy of adsorption by up to 0.03 eV (1.3%), a wider cell (where the site was the same) by 0.01 eV (0.4%), and more held layers by 0.01 eV (0.6%), where the percentages are of those energies' mean size. In rev-vdW-DF2 3.5% of the bulk crystal's phonon modes are imaginary, down to 125i cm⁻¹, so it may distort, though this slab didn't. By that functional's static energies this ending would take up more N wherever the film is stable, so a lone fragment here binds to a face that would probably be partly covered. Vibrations are taken on a rigid slab, so by the reduced mass the stretch of a bond to one of its N, other than H's, can be a quarter or more too low. The film is taken to be this form of the crystal, though it may grow in another, or be amorphous.", "method": "Plane-wave PAW DFT. rev-vdW-DF2 made the structures and vibrations, from starts that learned potentials proposed, and r²SCAN+rVV10, optB88-vdW and RPBE are single points on those structures. optB88-vdW is close kin to rev-vdW-DF2, so their agreement shows little, and RPBE has no dispersion, so it binds large fragments too weakly. A star marks what is adsorbed. Each fragment is alone in its cell on a clean face, where a film that grows is crowded and rough. Energies are electronic, with no zero-point energy unless they say so. The slab is Mo72N36, with its lowest 72 atoms held, in a cell of 1.08 nm² by 27.5 Å, with a dipole correction. Its k-mesh is 2×2 shifted for structures and 3×3 shifted for energies, which are extrapolated from a Gaussian smearing of 0.2 eV. Each energy had a search for lower electronic states. rev-vdW-DF2's also tested for a magnet, and the other methods have spin only where it found one. Free molecules and solids were relaxed in rev-vdW-DF2 too, in cells and meshes of their own, and each method has one cutoff for them and the slab. Atoms count as bonded within 1.22 times the sum of their covalent radii plus 0.1 Å, and hollows of different stacking aren't told apart. Wavenumbers are with the slab held still, so by the reduced mass the stretch of a bond to one of its atoms is too low, by up to about half where that atom is much the lighter.", "search": "The learned potential PET-MAD relaxed 112 starts, which were made by docking it at random sites. It then tried 64 changes to the lowest. Another learned potential relaxed 144 more starts. DFT relaxed 5 of the proposed structures.", "known_errors": ["Against 9 binding energies of H, O and small molecules on Ru, Rh and Ir, derived from measurements, the mean absolute error was 0.33 eV (29% of the mean size) in rev-vdW-DF2, 0.49 (43%) in r²SCAN+rVV10, 0.33 (29%) in optB88-vdW and 0.29 (25%) in RPBE. In rev-vdW-DF2, all of them were too strong. RPBE's error is mostly that of NH₃ and two alkanes, which it binds too weakly or not at all. In rev-vdW-DF2, 7 differences between them of over 0.2 eV (0.61 on average) were 25% off, and 100% had the right sign. So rev-vdW-DF2 missed our pass mark (0.2 eV and 25%, with differences under 50% off and 85% right in sign). Trends between faces are barely tested. No measured case had a halogen, a precursor or a large ligand, or was on Mo or a compound.", "In all 26 whole reactions that were checked against tabulated enthalpies (of metal halides, carbonyls and RuO₄), all four methods put the way from the gaseous precursor to the film too far uphill, by a mean 1.6 to 1.9 eV a molecule (47% to 57% of the mean size). Their spread doesn't show this error, and how it's shared among the steps is unknown.", "A random 75 early fragments were searched again, about three times as hard and from another seed. In rev-vdW-DF2 that found a state over 0.1 eV lower (3% of a mean formation energy) in 6 of them, by at most 0.8 eV. The larger ones among them had had about 50 to 65 starts on PET-MAD, where later ones have 112."], "first_starts_that_became_something_else_on_PET-MAD": {"Mo(NH)(OH)* + Cl*": 14}, "formation_energy_eV": {"reaction": "Mo(solid) + HCl(g) + NH3(g) + H2O(g) → Mo(NH)(OH)Cl* + 2 H2(g)", "rev-vdW-DF2": -2.96, "r²SCAN+rVV10": -3.23, "optB88-vdW": -3.19, "RPBE": -1.59, "range": "1.64 eV, 60% of their mean size (0.27 eV without RPBE)", "signs": "agree"}, "in_rev-vdW-DF2": {"bonded": "Mo to 4 Mo; Cl to 1 Mo; N to 1 Mo; O to 1 Mo", "bonds_to_the_slab_Å": {"Mo1–Mo(s)": [2.57, 2.75, 2.75, 2.84], "Cl2–Mo(s)": [2.5], "N3–Mo(s)": [2.05], "O5–Mo(s)": [2.13]}, "own_bonds_Å": {"Mo1–Cl2": 2.77, "Mo1–N3": 1.87, "N3–H4": 1.02, "Mo1–O5": 2.05, "O5–H6": 0.98}, "bader_charge_e": -1.0, "bader_charges_e": {"Mo1": 0.98, "Cl2": -0.64, "N3": -1.15, "H4": 0.38, "O5": -1.14, "H6": 0.56}, "work_function_eV": {"clean": 4.15, "with_it": 4.14}, "d_band_centre_of_the_bonded_atoms_when_clean_eV": -0.3, "largest_move_of_a_slab_atom_Å": 0.14, "wavenumbers_cm-1": "64 92 106 135 197 201 226 230 349 429 486 504 592 690 734 752 3409 3606", "poses_and_their_eV_above_it_on_the_structures_mesh": [["Mo to 4 Mo; Cl to 1 Mo; N to 1 Mo; O to 1 Mo", 0.0], ["Mo to 4 Mo; Cl to 1 Mo; N to 1 Mo; O to 1 Mo", 0.09], ["Mo to 4 Mo; N to 1 Mo; O to 1 Mo", 0.14], ["Mo to 4 Mo; Cl to 1 Mo; N to 1 Mo; O to 1 Mo", 0.39]], "structure_Å": "Mo1 0.00 0.00 1.53; Cl2 2.03 -1.76 2.25; N3 -1.27 -1.35 1.78; H4 -1.56 -2.03 2.49; O5 1.49 1.37 1.84; H6 2.30 1.01 2.26; Mo(s) -1.41 -1.53 -0.26; Mo(s) 1.62 1.47 -0.28; Mo(s) -1.30 1.42 -0.18; Mo(s) 1.55 -1.48 -0.19"}, "run_times": ["a search for a fragment's poses with the learned potential PET-MAD (114 atoms): 1,218 s on 16 vCPUs (Intel Xeon).", "relaxations with a learned potential, and not DFT (114 atoms): 28 s on one shared H100.", "rev-vdW-DF2 relaxation of a slab, 6 runs (108 to 114 atoms): 56 to 662 s each on 16 vCPUs (AMD EPYC, Intel Xeon).", "rev-vdW-DF2 single point on a slab, with a search for lower electronic states, 3 runs (108 to 114 atoms): 31 to 1,487 s each on 16 vCPUs (AMD EPYC, Intel Xeon).", "r²SCAN+rVV10 single point on a slab, with a search for lower electronic states, 2 runs (108 to 114 atoms): 227 to 246 s each on 16 vCPUs (AMD EPYC).", "optB88-vdW single point on a slab, with a search for lower electronic states, 2 runs (108 to 114 atoms): 95 to 118 s each on 16 vCPUs (Intel Xeon).", "RPBE single point on a slab, with a search for lower electronic states, 2 runs (108 to 114 atoms): 122 to 154 s each on 16 vCPUs (Intel Xeon).", "rev-vdW-DF2 force constants of an adsorbate by finite differences in the DFT code (114 atoms): 978 s on 16 vCPUs (Intel Xeon)."]}